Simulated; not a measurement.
{"fragment": "SiH3SiHSiH3", "formula": "Si3H7", "covered_by": "Cl*, 14 in the cell, or 9.2 a nm²", "face": "TaSi₂(10-12)", "about": "Part of a network of reactions for the thermal atomic layer deposition of TaSi2 on itself. The slab was cut from the crystal at rev-vdW-DF2's lattice (a = 4.800, c = 6.586 Å), and is 7.6 Å thick, with its lowest 52% of atoms held and Si outermost. In rev-vdW-DF2 it had the lowest surface energy of 24 endings of 6 low-index faces that aren't polar, each in its smallest cell, at chemical potentials midway between those of the film's equilibria with its two neighbouring solids. In rev-vdW-DF2's tests of this slab with Cl, CO and an adatom, a finer k-mesh than the energies' moved an energy of adsorption by up to 0.009 eV (0.6%), a wider cell (where the site was the same) by 0.01 eV (0.7%), and more held layers by 0.06 eV (3.8%), where the percentages are of those energies' mean size.", "method": "Plane-wave PAW DFT in our DFT code. rev-vdW-DF2 made the structures and vibrations, from starts that learned potentials proposed, and r²SCAN+rVV10, optB88-vdW and RPBE are single points on those structures. optB88-vdW is close kin to rev-vdW-DF2, so their agreement shows little. RPBE has no dispersion, so it binds large fragments too weakly, to the slab and to each other. A star marks what is adsorbed. Energies are electronic, with no zero-point energy unless they say so. PET-MAD ran with D3 dispersion. The slab is Ta27Si60, with its lowest 45 atoms held, in a cell of 1.53 nm² by 27.5 Å, with a dipole correction. Its k-mesh is 2×2 shifted for structures and 3×3 shifted for energies, which are extrapolated from a Gaussian smearing of 0.2 eV. Each energy had a search for lower electronic states. rev-vdW-DF2's also tested for a magnet, and the other methods have spin only where it found one. In a bond or a structure the slab's atoms are marked (s) and the layer's (l), and z is from the slab's highest atom under the layer alone. Atoms count as bonded within 1.22 times the sum of their covalent radii plus 0.1 Å, and hollows of different stacking aren't told apart. Wavenumbers are with the slab held still, so by the reduced mass the stretch of a bond to one of its atoms is too low, by up to about half where that atom is much the lighter. The layer is held still too, so the stretch of a heavy atom's bond to one of its light atoms can be several times too low. The layer's copies are spectators, and whatever the equation names is added to them. Every structure has that same count, which stay whole on the slab but are arranged anew, and its energy is taken against the layer alone, as its own search arranged it, which needn't be the lowest way. What is added can squeeze the spectators into the rest of a small cell, which can cost more than on a wide face at this coverage. Only a metal atom that is added, bare or in a complex, may bond to spectators, and not if one of its ligands is their like. Any other bond to one counts as another species, and so as another step. Whether such a layer would form, or last at a process's temperature, isn't tested here.", "the_layer_alone_in_rev-vdW-DF2": {"copies_by_their_bonds": {"Cl to 1 Si and 1 Ta": 8, "Cl to 1 Si": 6}, "it_rebuilds_the_face": "It moves atoms of the slab by up to about 1.4 Å."}, "known_errors": ["Against 9 binding energies of H, O and small molecules on Ru, Rh and Ir, derived from measurements, the mean absolute error was 0.33 eV (29% of the mean size) in rev-vdW-DF2, 0.49 (43%) in r²SCAN+rVV10, 0.33 (29%) in optB88-vdW and 0.29 (25%) in RPBE. In rev-vdW-DF2, all of them were too strong. RPBE's error is mostly that of NH₃ and two alkanes, which it binds too weakly or not at all. In rev-vdW-DF2, 7 differences between them of over 0.2 eV (0.61 on average) were 25% off, and 100% had the right sign. So rev-vdW-DF2 missed our pass mark (0.2 eV and 25%, with differences under 50% off and 85% right in sign). Trends between faces are barely tested. No measured case had a halogen, a precursor or a large ligand, or was on Mo or a compound.", "That check is of clean faces. Among spectators only two values were checked, water's binding among O on Ru and CO's barrier to burning among O on Rh (with 0.44 of a layer, against the measured 0.5), and the mean absolute error was 0.18 eV (20% of the mean size) in rev-vdW-DF2, 0.33 (37%) in r²SCAN+rVV10, 0.18 (21%) in optB88-vdW and 0.27 (30%) in RPBE. These are too few for a pass.", "A lower arrangement may exist. A fragment that is no step's reactant has seldom had such a start.", "Of 161 random states and tops on covered faces, a search twice as long from another seed found one lower by over 0.1 eV for 29 (18%), by 1.12 eV at most, and only a higher one for 25. It found one for 1 of the 2 that had none.", "In 14 random cases with no spin in the narrower cells, VASP's r²SCAN+rVV10 gave the saddles' heights over their two ends within 0.008 eV of this program's on average (1.0% of their mean size), and 0.04 eV at worst."], "search": "The learned potential PET-MAD relaxed 118 starts, and then 64 changes to the lowest. Some were set aside, as it bonded to a spectator (24 starts); a spectator rose out of contact with the slab (23 starts); it broke up (10 starts); one of the slab's atoms left its site (6 starts). Another learned potential relaxed the lowest again. DFT relaxed 5 of the proposed structures.", "reaction": "3 SiH4(g) → SiH3SiHSiH3* + 2.5 H2(g)", "its_energy_eV": {"covered": {"rev-vdW-DF2": 0.48, "r²SCAN+rVV10": 0.66, "optB88-vdW": 0.5, "RPBE": 2.07, "range": "1.59 eV, 171% of their mean size (0.18 eV without RPBE)", "signs": "agree"}, "clean": {"rev-vdW-DF2": -1.43, "r²SCAN+rVV10": -1.47, "optB88-vdW": -1.21, "RPBE": -0.2}}, "rise_from_the_clean_face_eV": {"rev-vdW-DF2": 1.91, "r²SCAN+rVV10": 2.13, "optB88-vdW": 1.7, "RPBE": 2.27, "range": "0.57 eV, 28% of their mean size (0.43 eV without RPBE)", "signs": "agree"}, "in_rev-vdW-DF2": {"bonded": "Si to 1 Si", "bonded_on_the_clean_face": "Si to 1 Si and 2 Ta; H to 1 Ta; Si to 1 Si and 1 Ta", "bonds_to_the_slab_Å": {"Si5–Si(s)": [2.38]}, "own_bonds_Å": {"Si1–H2": 1.49, "Si1–H3": 1.49, "Si1–H4": 1.5, "Si1–Si5": 2.35, "Si5–H6": 1.5, "Si5–Si7": 2.35, "Si7–H8": 1.5, "Si7–H9": 1.49, "Si7–H10": 1.49}, "bader_charge_e": 0.28, "bader_charges_e": {"Si1": 2.0, "Si5": 0.7, "Si7": 2.02}, "work_function_eV": {"the_layer_alone": 5.46, "with_it": 5.24}, "wavenumbers_cm-1": "51 63 74 103 111 127 145 183 236 397 422 445 495 501 539 661 688 827 852 908 911 915 917 2138 2141 2148 2163 2166 2175 2183", "to_the_nearest_spectators_Å": ["H3–Cl(l) 2.79", "H6–Cl(l) 2.88", "H3–Cl(l) 2.91"], "structure_Å": "Si1 0.00 0.00 3.50; H2 0.42 1.26 4.17; H3 1.09 -0.47 2.59; H4 -0.24 -1.05 4.53; Si5 -2.05 0.30 2.38; H6 -2.75 -1.02 2.38; Si7 -3.36 1.79 3.65; H8 -3.43 1.21 5.03; H9 -2.73 3.13 3.71; H10 -4.75 1.90 3.10; Si(s) -2.02 1.02 0.11; Cl(l) 2.04 -1.87 0.38; Cl(l) -5.46 -1.57 1.59; Cl(l) 2.40 1.06 0.49"}, "doubts": ["Some of these results are doubtful; see the notes after them."], "notes_on_the_results": {"doubts": ["SiH3SiHSiH3*, with the layer, moves an atom of the slab by about 1.61 Å, so it doesn't simply lie on the face as that was cut.", "In rev-vdW-DF2 1 of 5 starts of SiH3SiHSiH3* on the clean face didn't stay as they were. The lowest of those became SiH3SiH* + SiH3*, 0.28 eV below the given state, which may be short-lived.", "The layer itself may not last. In rev-vdW-DF2 a structure of it in which one of the slab's atoms left its site lay 0.32 eV lower, and was set aside."]}, "run_times": ["a search for a fragment's layers with the learned potential PET-MAD (108 atoms): 3,490 s on 16 vCPUs (AMD EPYC).", "anneals by molecular dynamics, and relaxations with a learned potential, and not DFT (101 atoms): 125 s on one shared H100.", "relaxations with a learned potential, and not DFT, 2 runs (101 to 111 atoms): 1 to 2 s each on one shared H100.", "rev-vdW-DF2 relaxation of a slab in our DFT code, 10 runs (101 to 111 atoms): 120 to 278 s each on 16 vCPUs (AMD EPYC, Intel Xeon).", "rev-vdW-DF2 single point on a slab in our DFT code, with a search for lower electronic states, 4 runs (101 to 111 atoms): 53 to 994 s each on 16 vCPUs (AMD EPYC, Intel Xeon).", "a search for a fragment's poses with the learned potential PET-MAD (97 atoms): 691 s on 16 vCPUs (AMD EPYC).", "a search for a fragment's poses among spectators with the learned potential PET-MAD (111 atoms): 750 s on 16 vCPUs (Intel Xeon).", "r²SCAN+rVV10 single point on a slab in our DFT code, with a search for lower electronic states, 2 runs (101 to 111 atoms): 284 to 509 s each on 16 vCPUs (AMD EPYC, Intel Xeon).", "optB88-vdW single point on a slab in our DFT code, with a search for lower electronic states, 2 runs (101 to 111 atoms): 92 to 117 s each on 16 vCPUs (AMD EPYC).", "RPBE single point on a slab in our DFT code, with a search for lower electronic states, 2 runs (101 to 111 atoms): 81 to 97 s each on 16 vCPUs (AMD EPYC).", "rev-vdW-DF2 force constants of an adsorbate by finite differences in our DFT code, 2 runs (111 atoms): 916 to 936 s each on 16 vCPUs (Intel Xeon)."]}